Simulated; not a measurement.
{"formula": "SrMnAgP", "space_group": "P4/nmm", "property": "orbital make-up of the electronic states", "method": {"name": "r²SCAN, with Löwdin's projections of the states", "program": "our DFT code", "known_error": "In our tests on 61 crystals, our DFT code and VASP agreed within 0.05 eV on a centre and 1 point on a share nine times in ten, but another choice of orbitals often changes a share by 10 to 60% of itself, and typically moves a centre by 0.1 eV, or by 0.3 for an early metal's d and 0.7 for a metal's p."}, "notes": ["Our DFT code projects the states on free atoms' orbitals, made orthogonal by Löwdin's method, and our own script averages over energy, so counts and shares are approximate.", "A shell's centre is the mean energy of the middle 80% of its filled states, over all its element's atoms, and its marks are the means around their 10% and 90% points. Its count includes its share of the bonds, so a formally empty shell has one too.", "Energies are from the Fermi level, and states are counted down to −12 eV, or −17 for P 3p. A shell may have gaps between its marks, so its centre is a mean and needn't be a level. Weight in a distant band can pull a mark far out, and the centre too.", "Densities of states are of both spins, and are converged to about 5%, except beside narrow peaks and in dips. Those at the Fermi level are averaged over about 0.1 eV, so beside a steep edge they take in its tail.", "The rest of the states lies in shells that aren't named, such as most elements' outer s, or in no orbital, as between the atoms. Most metals' empty p shells aren't projected on, so their neighbours' counts and shares take in part of that weight.", "The empty d shell of Sr is projected on for the shares, and not for the counts.", "The d shell of Sr is wide enough to take in part of the neighbours' states, so its weight at the Fermi level can be too high.", "The remaining notes are on the crystal's structure and ground state.", "r²SCAN can give a metal moments that are too large, or that the real one lacks, and can choose the wrong order."], "values": {"filled_shells": {"Mn 3d": {"electrons_per_atom": 5.7, "centre_eV": -3.68, "lower_mark_eV": -5.4, "upper_mark_eV": -1.7}, "Ag 4d": {"electrons_per_atom": 9.9, "centre_eV": -4.95, "lower_mark_eV": -5.8, "upper_mark_eV": -4.1}, "P 3p": {"electrons_per_atom": 4.5, "centre_eV": -4.01, "lower_mark_eV": -5.8, "upper_mark_eV": -1.9}}, "states_at_the_fermi_level_per_eV_per_atom": 0.36, "mean_states_per_eV_per_atom_in_ranges_from_the_fermi_level": {"−1.5 to 0 eV": 0.21, "−0.3 to 0 eV": 0.28, "0 to 0.3 eV": 0.75, "0 to 1.5 eV": 0.8}, "shares_at_the_fermi_level_percent": {"Mn 3d": 46, "Sr 4d": 23, "P 3p": 3, "Ag 4d": 1, "the rest": 27}, "states_at_the_fermi_level_per_eV_per_atom_of_its_element": {"Sr 4d": 0.33, "Mn 3d": 0.65, "Ag 4d": 0.02, "P 3p": 0.036}}, "structure": {"origin_choice": 2, "cell": {"a": 3.939, "c": 11.375}, "sites": [["Sr", "2c", 0.25, 0.25, 0.2609], ["Mn", "2a", 0.75, 0.25, 0], ["Ag", "2b", 0.75, 0.25, 0.5], ["P", "2c", 0.25, 0.25, 0.8747]], "relaxed_in": "r²SCAN", "starting_structure": "a calculated one from the Alexandria database"}, "ground_state": {"method": "r²SCAN", "program": "our DFT code", "energy_above_hull_meV_per_atom": 67, "magnetic_order": "antiferromagnetic"}, "notes_on_the_results": {"notes": ["Within 1.5 eV of the Fermi level the density of states, per eV and atom and averaged over about 0.1 eV, is highest (1.24) at +1.30 eV. Within 1.5 eV of the Fermi level it is lowest (0.095) at −0.80 eV."]}, "run_times": {"this_property": ["Our DFT code, r²SCAN single point with density of states, 2 runs (8 atoms, 243 k-points, 1,734-point k-mesh for the density of states, spin-polarised): 48 to 49 s each on 16 vCPUs (AMD EPYC).", "Of these, the runs added for the analysis of the shells (methods run: r²SCAN) used 13 vCPU-minutes.", "Of these, the runs added for the analysis of the Fermi level (methods run: r²SCAN) used 13 vCPU-minutes.", "A calculation may also rest on runs that weren't added for it."]}}